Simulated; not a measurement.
{"formula": "SrSbO2Cl", "space_group": "Cmcm", "property": "phonon spectrum", "method": {"name": "harmonic phonons by finite displacements in r²SCAN", "program": "The DFT code for the forces and phonopy 4.13 for the interpolation, with our own scripts for the force constants and sums", "known_error": "In our tests of r²SCAN on insulators without moments, the highest optical frequency at Γ, without any longitudinal shift, was typically 1.3% from the measured one (91 crystals) and the entropy at 298 K 1.2% (62), with nine in ten within about 6 and 4%, but one soft polar mode was 30% too low."}, "notes": ["The force constants are from frozen waves at 6 distinct wavevectors, on a superlattice that is at least 10 Å across.", "The LO–TO splitting is from Born charges and ε∞ found by perturbation theory with r²SCAN.", "The optical frequencies at Γ are without the shift of the longitudinal modes.", "The sums over the modes are given whether or not the crystal survives to each temperature, and leave out anharmonicity and thermal expansion.", "An instability between the calculated wavevectors could be missed, as could a weak one to a uniform strain.", "The Debye temperature is that of a Debye spectrum with the same mean frequency, and can lie far from the usual one, which rests on the sound waves.", "The dispersion's lines are in the reciprocal axes of the conventional cell, and run from Γ up to the wave that doubles the primitive cell. A point with * is interpolated, which is least sure for the lowest branches, and can make a real mode imaginary. At ζ = 0 the longitudinal modes have their shift for that direction.", "Wavevectors q are in the reciprocal axes of the conventional cell. After ≡ comes the shortest equivalent one.", "The values leave out spin–orbit coupling.", "The remaining notes are on the crystal's structure and ground state.", "The gap in r²SCAN is typically 20 to 30% too narrow, by our tests."], "values": {"has_imaginary_modes": false, "highest_frequency_cm-1": 636, "optical_frequencies_at_gamma_cm-1": [109, 112, 114, 118, 120, 121, 128, 134, 139, 141, 144, 159, 169, 175, 230, 250, 250, 286, 352, 354, 423, 428, 434, 495, 546, 590, 607], "highest_longitudinal_frequency_at_gamma_cm-1": 636, "frequencies_at_zone_boundary_cm-1": {"q = (1, 0, 0) ≡ (0, 1, 0)": [36, 51, 71, 93, 104, 110, 113, 119, 125, 130, 131, 131, 151, 160, 169, 174, 182, 229, 250, 250, 286, 352, 354, 428, 434, 460, 495, 546, 596, 632], "q = (1/2, 1/2, 0)": [53, 62, 70, 80, 93, 117, 123, 125, 127, 129, 139, 140, 149, 157, 161, 169, 197, 225, 244, 247, 319, 345, 403, 408, 433, 506, 527, 530, 579, 604], "q = (0, 0, 1/2)": [66, 66, 74, 74, 118, 118, 120, 120, 132, 132, 134, 134, 148, 148, 160, 160, 223, 223, 291, 291, 359, 359, 389, 389, 461, 461, 572, 572, 578, 578], "q = (1, 0, 1/2) ≡ (0, 1, 1/2)": [68, 68, 79, 79, 111, 111, 117, 117, 130, 130, 147, 147, 147, 147, 155, 155, 220, 220, 291, 291, 368, 368, 389, 389, 461, 461, 554, 554, 577, 577], "q = (1/2, 1/2, 1/2)": [84, 84, 95, 95, 105, 105, 116, 116, 118, 118, 127, 127, 156, 156, 162, 162, 225, 225, 310, 310, 348, 348, 435, 435, 493, 493, 528, 528, 562, 562]}, "dispersion_cm-1": {"(ζ, 0, 0)": {"ζ = 0": [0, 0, 0, 112, 114, 118, 120, 121, 128, 131, 134, 139, 141, 144, 159, 175, 202, 230, 250, 250, 286, 352, 354, 423, 428, 495, 527, 546, 590, 607], "ζ = 1/2*": [55, 58, 74, 81, 91, 117, 122, 122, 126, 132, 136, 149, 150, 155, 156, 171, 197, 226, 243, 247, 317, 345, 403, 409, 433, 506, 527, 529, 581, 603], "ζ = 1": [36, 51, 71, 93, 104, 110, 113, 119, 125, 130, 131, 131, 151, 160, 169, 174, 182, 229, 250, 250, 286, 352, 354, 428, 434, 460, 495, 546, 596, 632]}, "(0, ζ, 0)": {"ζ = 0": [0, 0, 0, 109, 112, 114, 118, 120, 121, 134, 138, 141, 144, 159, 169, 175, 181, 230, 250, 250, 286, 352, 354, 428, 434, 463, 495, 546, 590, 636], "ζ = 1/2*": [25, 34, 45, 98, 111, 113, 113, 120, 127, 133, 133, 136, 148, 159, 169, 175, 181, 229, 250, 251, 286, 352, 354, 428, 434, 462, 495, 546, 593, 634], "ζ = 1": [36, 51, 71, 93, 104, 110, 113, 119, 125, 130, 131, 131, 151, 160, 169, 174, 182, 229, 250, 250, 286, 352, 354, 428, 434, 460, 495, 546, 596, 632]}, "(0, 0, ζ)": {"ζ = 0": [0, 0, 0, 109, 112, 114, 118, 120, 121, 128, 134, 139, 141, 159, 162, 169, 175, 230, 250, 255, 286, 354, 423, 428, 434, 495, 544, 546, 590, 607], "ζ = 1/4*": [32, 41, 84, 98, 100, 111, 121, 122, 126, 131, 132, 136, 137, 159, 162, 167, 213, 232, 243, 293, 298, 366, 405, 413, 443, 485, 555, 555, 586, 599], "ζ = 1/2": [66, 66, 74, 74, 118, 118, 120, 120, 132, 132, 134, 134, 148, 148, 160, 160, 223, 223, 291, 291, 359, 359, 389, 389, 461, 461, 572, 572, 578, 578]}}, "density_of_states": {"bin_width_cm-1": 40, "percent_of_modes": [1, 7, 17, 24, 6, 6, 4, 5, 2, 4, 7, 2, 4, 4, 6, 1]}, "mean_frequency_cm-1": 252, "mean_frequency_by_element_cm-1": {"Sr": 127, "Sb": 174, "O": 413, "Cl": 132}, "debye_temperature_of_the_mean_frequency_K": 483, "widest_gap_cm-1": 0, "zero_point_energy_meV_per_atom": 46.9, "vibrational_free_energy_meV_per_atom": {"50 K": 46, "100 K": 43, "200 K": 28, "298 K": 4, "600 K": -111, "1000 K": -321}, "vibrational_entropy_J_per_K_mol_atoms": {"50 K": 2.8, "100 K": 9.1, "200 K": 19.9, "298 K": 27.9, "600 K": 43.9, "1000 K": 56.3}, "isochoric_heat_capacity_J_per_K_mol_atoms": {"50 K": 5.9, "100 K": 12.3, "200 K": 18.6, "298 K": 21.4, "600 K": 23.9, "1000 K": 24.6}, "isochoric_specific_heat_at_298_K_J_per_g_K": 0.386, "mean_on_site_force_constant_N_per_m": {"Sr": 95, "Sb": 312, "O": 179, "Cl": 39}, "rms_displacement_along_one_axis_at_298_K_Å": {"Sr": 0.095, "Sb": 0.082, "O": 0.096, "Cl": 0.122}, "rms_displacement_along_one_axis_at_0_K_Å": {"Sr": 0.042, "Sb": 0.035, "O": 0.057, "Cl": 0.062}, "rms_displacement_by_axis_at_298_K_Å": {"Sr": {"a": 0.095, "b": 0.099, "c": 0.09}, "Sb": {"a": 0.089, "b": 0.087, "c": 0.071}, "O": {"a": 0.088, "b": 0.114, "c": 0.084}, "Cl": {"a": 0.13, "b": 0.126, "c": 0.108}}}, "structure": {"cell": {"a": 5.672, "b": 12.153, "c": 5.459}, "sites": [["Sr", "4c", 0, 0.1216, 0.25], ["Sb", "4c", 0, 0.4248, 0.25], ["O", "8e", 0.2753, 0, 0], ["Cl", "4c", 0, 0.7563, 0.25]], "relaxed_in": "r²SCAN", "starting_structure": "a calculated one, made by putting other elements into a structure from the Materials Project or the Crystallography Open Database and relaxing it with the learned potential PET-OMat"}, "ground_state": {"method": "r²SCAN", "program": "dft", "energy_above_hull_meV_per_atom": 0, "magnetic_order": "none"}, "notes_on_the_results": {"notes": ["The zone's boundary is listed only where a wave doubles the cell. The softest mode there has 48% of its kinetic energy on Sb, 38% on Sr and 12% on O, and moves the atoms mostly along a.", "The spectrum has no gap wider than 6 cm⁻¹."]}, "run_times": {"this_property": ["r²SCAN single point, 43 runs: from 5 s (10 atoms, 64 k-points) to 16 s (20 atoms, 32 k-points) on 4 vCPUs (AMD EPYC), summing to 8.6 min.", "r²SCAN DFPT permittivity and Born charges with their ground state (10 atoms, 48 k-points, further k-points of its own for the field's response): 18 s on 16 vCPUs (Intel Xeon).", "phonopy, phonon spectrum and thermal properties from given force constants (10 atoms): 2 s on 4 vCPUs (Intel Xeon).", "phonopy, phonon density of states from given force constants (10 atoms): 2 s on 4 vCPUs (Intel Xeon).", "phonopy, phonon dispersion from given force constants (10 atoms): 1 s on 4 vCPUs (Intel Xeon).", "Together these used 39 vCPU-minutes."]}}